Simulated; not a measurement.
{"formula": "Rb2KNpF6", "space_group": "P2_1/c", "property": "magnetic ground state among collinear orders", "method": {"name": "r²SCAN", "program": "dft", "known_error": "On compounds of Ce, Yb and the actinides in our tests, it told rightly whether a magnet has a net moment or is an antiferromagnet in 29 of 41, and gave moments to 30 of 43 that have no magnetic order."}, "notes": ["The moments are spins alone, and a site's is that within a sphere whose radius is about 0.4 of its atom's shortest bond.", "The values with spin–orbit coupling rest on a further run, with no atom moved and the spins started along c. All the others leave it out. A small change in an actinide's spin doesn't show that the coupling matters little.", "A partly filled 5f shell has several states in r²SCAN, and a calculation can end in one that is up to 0.1 eV per atom above the lowest, with another gap and another ranking of the magnetic orders.", "The moments on neptunium are the spins alone, without the orbital moment, which opposes the spin and is usually as large or larger. The real moments on neptunium, and their order, may be quite different, or they may vanish.", "r²SCAN puts the filled 5f levels of neptunium too high and the empty ones too low, so the real gap may be much wider than r²SCAN's, as it was by 1.5 to 2 eV in our tests of three dioxides.", "With spin–orbit coupling a gap in r²SCAN is usually too narrow, so it needn't be nearer the real one than the gap without."], "caution": "Some of these results are doubtful; see the notes after them.", "values": {"magnetic_order": "ferromagnetic", "kind_of_order_is_decided_in_this_method": false, "net_moment_μB_per_formula_unit": 4.0, "magnetisation_T": 0.22, "site_moments_μB": {"Np": 3.43}, "with_spin_orbit": {"sizes_of_spin_moments_μB": {"Np": 3.3}, "net_spin_moment_μB_per_formula_unit": 3.88}, "without_it_on_the_same_k_points": {"sizes_of_spin_moments_μB": {"Np": 3.43}, "net_spin_moment_μB_per_formula_unit": 4.0}, "list_of_orders": [{"order": "spins opposed in 2/3 of the Np–Np pairs at 6.59 Å, all at 6.75 Å and none at 6.79 Å", "energy_meV_per_magnetic_atom": -0.1}, {"order": "spins opposed in all of the Np–Np pairs at 6.59 Å, none at 6.75 Å and none at 6.79 Å", "energy_meV_per_magnetic_atom": -0.1}, {"order": "spins opposed in 2/3 of the Np–Np pairs at 6.59 Å, half at 6.75 Å and all at 6.79 Å", "energy_meV_per_magnetic_atom": -0.1}, {"order": "spins opposed in 1/3 of the Np–Np pairs at 6.59 Å, half at 6.75 Å and none at 6.79 Å", "energy_meV_per_magnetic_atom": -0.1}, {"order": "parallel spins", "energy_meV_per_magnetic_atom": 0}]}, "structure": {"cell": {"a": 6.586, "b": 6.79, "c": 11.29, "beta": 123.7}, "sites": [["Rb", "4e", 0.2213, 0.0513, 0.744], ["K", "2a", 0, 0, 0], ["Np", "2d", 0.5, 0, 0.5], ["F", "4e", 0.1706, 0.1911, 0.448], ["F", "4e", 0.2397, 0.7322, 0.4304], ["F", "4e", 0.3739, 0.0493, 0.266]], "relaxed_in": "r²SCAN", "starting_structure": "a calculated one from the Alexandria database"}, "ground_state": {"method": "r²SCAN", "program": "dft", "energy_above_hull_meV_per_atom": 46}, "notes_on_the_results": {"notes": ["By their coarse meshes of k-points, the list's energies can be several meV off.", "The lowest orders that were compared lie within 1 meV per magnetic atom of each other, so in this method the crystal would order only below about 10 K, if at all, unless other pairs of spins couple more strongly.", "The magnetic order is undecided, since the lowest states are too close to rank with confidence. One of them has opposed spins and no net moment, and the values are for another.", "This is the lowest state found from eight collinear starts. The list's distances and energies, per Np, are from rougher runs with fewer k-points, on the structure relaxed from parallel spins. With the full k-points, and relaxed only where that promised a gain, the best other state lies within 0.1 meV per Np of it. The gap depends on the order: in r²SCAN and on the same k-points, another state, with opposed spins and no net moment, has a gap that is 0.06 eV wider. The list leaves out further states, from −0.1 up."]}}